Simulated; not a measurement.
{"formula": "Y3IrO6", "space_group": "R-3", "property": "lattice thermal conductivity", "of": {"temperature_K": 300}, "method": {"name": "the phonons' Boltzmann equation with three-phonon, four-phonon and isotope scattering, and wave-like tunnelling between branches, on forces from r²SCAN", "program": "The DFT code, phono3py 4.13 and FourPhonon 1.3, with our own scripts for the force constants", "known_error": "In our test of r²SCAN near 300 K on 44 crystals that are bonded in three dimensions, it lay typically 13% above single crystals' measured values and 50% above polycrystals', and one in ten was off by a factor of 2."}, "notes": ["The crystal is taken as perfectly ordered, and any mixing of its elements on one kind of site, as in a solid solution, would usually lower the conductivity, and greatly if their masses differ widely.", "The conductivity is a mean over directions, for the perfect lattice as it is at 0 K, whether or not that survives to this temperature.", "The force constants were fitted to the forces in 70 randomly displaced supercells, with Born charges found by perturbation theory with r²SCAN.", "The strongest bonds set the cubic forces' share, which says little of a loosely held atom.", "The carriers' medians are weighted by the heat that each mode carries, and that of the free path needn't be the product of the other two. These medians follow whichever modes still carry the heat, so more scattering can raise them.", "Branches are counted from the lowest at each wavevector.", "The phonons' mesh has 375 wavevectors, and a listed mode's share of the heat is that of all its equivalent wavevectors together. The modes nearest Γ also stand for the longer waves that the mesh misses, so their shares, and those of the lowest frequencies, depend on the mesh.", "Tunnelling between branches is in the conductivity, and is left out of the shares of the heat and of the medians.", "The grains' walls are taken to scatter every phonon. The values by axis within one grain have the bulk crystal's tunnelling.", "An element's sites are numbered in the order in which the structure lists them.", "Wavevectors q are in the reciprocal axes of the conventional cell.", "The values leave out spin–orbit coupling.", "The remaining notes are on the crystal's structure and ground state.", "In our tests on compounds of Rh, Ir, Pd, Pt or Au with oxygen or a halogen, the gap in r²SCAN was typically 30 to 50% narrower than HSE06's, which may itself be too wide.", "With spin–orbit coupling a gap in r²SCAN is usually too narrow, so it needn't be nearer the real one than the gap without."], "values": {"conductivity_W_per_m_K": 8.5, "conductivity_by_axis_W_per_m_K": {"a": 9.5, "b": 9.5, "c": 6.5}, "isotopically_pure_conductivity_W_per_m_K": 8.5, "conductivity_in_100_nm_grains_W_per_m_K": 5.0, "conductivity_by_axis_within_one_100_nm_grain_W_per_m_K": {"a": 5.4, "b": 5.4, "c": 4.0}, "frequency_below_which_heat_is_carried_in_100_nm_grains_cm-1": {"50%": 75, "90%": 178}, "percent_of_heat_by_the_lowest_three_branches_in_100_nm_grains": 62, "lattice_thermal_diffusivity_mm2_per_s": 3.5, "isochoric_heat_capacity_MJ_per_m3_K": 2.44, "heat_carriers": {"median_free_path_nm": 68, "median_speed_km_per_s": 2.9, "median_lifetime_ps": 21, "percent_of_heat_capacity_that_carries_half_the_heat": 0.69}, "frequency_below_which_heat_is_carried_cm-1": {"50%": 55, "90%": 141}, "percent_of_heat_by_frequency_cm-1": {"0 to 40": 29, "40 to 60": 24, "60 to 80": 19, "80 to 100": 9, "100 to 120": 5, "120 to 140": 4, "140 to 160": 3, "160 to 180": 2, "180 to 200": 1, "over 200": 4}, "percent_of_heat_by_branch": {"1": 23, "2": 28, "3": 25, "4": 4, "5": 2, "6": 2, "7 to 60": 15}, "modes_that_carry_the_most_heat": [{"branch": 3, "at": "q = (1/5, 0, 0)", "equivalent_wavevectors": 6, "frequency_cm-1": 51, "speed_km_per_s": 6.2, "lifetime_ps": 37, "percent_of_heat": 8.1}, {"branch": 2, "at": "q = (1/5, 0, 0)", "equivalent_wavevectors": 6, "frequency_cm-1": 26, "speed_km_per_s": 3.2, "lifetime_ps": 98, "percent_of_heat": 5.9}, {"branch": 3, "at": "q = (0, 1/5, 1/5)", "equivalent_wavevectors": 6, "frequency_cm-1": 61, "speed_km_per_s": 5.8, "lifetime_ps": 27, "percent_of_heat": 4.4}, {"branch": 1, "at": "q = (1/5, 0, 0)", "equivalent_wavevectors": 6, "frequency_cm-1": 23, "speed_km_per_s": 2.8, "lifetime_ps": 83, "percent_of_heat": 3.8}, {"branch": 3, "at": "q = (1/5, 0, 1/5)", "equivalent_wavevectors": 6, "frequency_cm-1": 60, "speed_km_per_s": 5.7, "lifetime_ps": 23, "percent_of_heat": 3.5}, {"branch": 2, "at": "q = (1/5, 0, 1/5)", "equivalent_wavevectors": 6, "frequency_cm-1": 33, "speed_km_per_s": 3.1, "lifetime_ps": 63, "percent_of_heat": 2.9}, {"branch": 2, "at": "q = (0, 1/5, 1/5)", "equivalent_wavevectors": 6, "frequency_cm-1": 33, "speed_km_per_s": 3.1, "lifetime_ps": 50, "percent_of_heat": 2.3}, {"branch": 2, "at": "q = (0, 0, 1/5)", "equivalent_wavevectors": 2, "frequency_cm-1": 20, "speed_km_per_s": 3.0, "lifetime_ps": 140, "percent_of_heat": 2.2}], "heat_capacity_weighted_anharmonic_linewidth_percent_of_frequency": 1.4, "cubic_forces_at_classical_thermal_displacements_percent_of_harmonic": 16, "four_phonon_percent_of_heat_carrying_phonons_scattering": 4, "tunnelling_percent_of_conductivity": 5}, "structure": {"cell": {"a": 9.669, "c": 9.996}, "sites": [["Y", "18f", 0.0464, 0.267, 0.1865], ["Ir", "3a", 0, 0, 0], ["Ir", "3b", 0, 0, 0.5], ["O", "18f", 0.0305, 0.197, 0.8939], ["O", "18f", 0.0366, 0.2094, 0.4017]], "relaxed_in": "r²SCAN", "starting_structure": "a calculated one from the Alexandria database"}, "ground_state": {"method": "r²SCAN", "program": "dft", "energy_above_hull_meV_per_atom": 78, "magnetic_order": "none"}, "notes_on_the_results": {"notes": ["The conductivity would be 4% higher without four-phonon scattering, and unchanged in the relaxation-time approximation.", "Our own correction for the longest sound waves, which phono3py's mesh samples poorly, gives 16% of the conductivity.", "Tunnelling isn't calculated again for the mean values without four-phonon scattering, with one isotope of each element and in grains, but is held at 0.42 W/(m K).", "By the fitted force constants, the lowest optical mode at Γ is 105 cm⁻¹, moving the atoms mostly along c, with 68% of its kinetic energy on Ir (47% on Ir1 and 21% on Ir2), 18% on Y and 14% on O; and the lowest mode of the waves that double the cell, at q = (1/2, 0, 1/2), is 52 cm⁻¹, with 55% of its kinetic energy on Y, 28% on Ir (28% on Ir2) and 18% on O (11% on O2).", "A separate calculation of its harmonic spectrum, by frozen waves, found no imaginary mode at its own wavevectors."]}, "run_times": {"this_property": ["Drawing of randomly displaced supercells: 3 s on 4 vCPUs (AMD EPYC).", "r²SCAN single point, 62 runs: from 11 s (100 atoms, 2 k-points) to 36 s (100 atoms, 4 k-points) on 16 vCPUs (AMD EPYC), summing to 19 min.", "r²SCAN single point, 12 runs (60 atoms, 4 k-points): 19 to 29 s each on 4 vCPUs (AMD EPYC), summing to 4.7 min.", "r²SCAN DFPT permittivity and Born charges with their ground state (20 atoms, 54 k-points, further k-points of its own for the field's response): 19 s on 16 vCPUs (AMD EPYC).", "phono3py and FourPhonon, phonon Boltzmann transport with three-phonon scattering and randomly sampled four-phonon processes, after a fit of force constants to given forces (20 atoms, 375 three-phonon q-points): 5.8 min on 16 vCPUs (AMD EPYC).", "Together these used 7.0 vCPU-hours."]}}